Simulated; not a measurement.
{"formula": "Li8TaNb7O24", "space_group": "R3", "property": "point defect", "of": {"defect": "interstitial H"}, "method": {"name": "r²SCAN supercell at one k-point, searched from several starting structures in PBEsol, corrected for its size, and set against HSE06's band edges, with the energies of the states that are stable or nearly so from a larger supercell of 160 atoms", "program": "VASP 6.6.1, with our DFT code for the band edges and the permittivity, and pydefect 0.10.1 for the correction", "known_error": "This sort of defect wasn't checked systematically, but donors' levels deeper than 0.1 eV were 0.4 eV from measured ones on average, and anion vacancies' 0.6 eV; formation energies were 0.5 eV off for Schottky and Frenkel pairs, nearly all in halides, and a like calculation of neutral oxygen vacancies was 0.8 eV off; those tests had no larger supercell."}, "notes": ["Charges from +1 to −1 were calculated, in a supercell of 80 atoms whose images lie 10.3 Å apart. There, at one mean-value k-point, away from Γ, VASP relaxed 43 defect structures with PBEsol, and then, with r²SCAN, the best at each charge that the defect held. A relaxation stops, often at its first step in the second functional, once it is predicted to gain under 4 meV more in the first or 8 meV in the second, and that gain is counted. One that runs out of steps may have up to 50 meV left. The size correction (after Kumagai and Oba) uses a static permittivity of 25 to 40 by axis.", "But for a few atoms, the crystal's cell is nearly 4 copies of a smaller one. The smaller cell's bands and phonon branches are folded into this one's zone, so a gap may be direct, or a state or mode lie at Γ, only by that folding.", "The remaining notes are on the crystal's structure and ground state.", "In a wide-gap oxide of Ti, V, Nb, Ta, Mo or W, the gap in r²SCAN is typically 0 to 15% below the measured edge of absorption, by our tests."], "caution": "Some of these results are doubtful; see the notes after them.", "values": {"host_band_gap_eV": 5.04, "stable_charges": [1, 0, -1], "transition_levels": [{"charges": "+1/0", "above_valence_band_eV": 4.31, "below_conduction_band_eV": 0.73, "kind": "electron localised at the defect"}, {"charges": "0/-1", "above_valence_band_eV": null, "below_conduction_band_eV": null}], "formation_energy_with_fermi_level_at_valence_band_top_eV": {"+1": -2.57, "0": 1.73, "-1": 6.31}, "formation_energy_with_fermi_level_in_mid_gap_eV": -0.05, "growth_for_these_energies": {"favours_the_defect": "most", "chemical_potentials_from_elements_at_0_K_eV": {"H": -0.71}, "in_equilibrium_with": ["H₂ gas at 1000 K and 1 bar"]}, "unpaired_electrons": {"+1": 0, "0": 1, "-1": 0}, "capture_of_a_carrier": {"charge_before": 0, "captures": "hole", "zero_phonon_line_eV": 4.31, "relaxation_energy_eV": 0.74, "mean_phonon_energy_meV": 88, "huang_rhys_factor": 8.4, "classical_barrier_to_nonradiative_capture_eV": 4.27, "emission_peak_if_radiative_eV": 3.56, "emission_width_at_300_K_eV": 0.62}}, "structure": {"cell": {"a": 10.274, "c": 13.874}, "sites": [["Li", "3a", 0, 0, 0], ["Li", "3a", 0, 0, 0.4978], ["Li", "9b", 0.0001, 0.4999, 0.4984], ["Li", "9b", 0.1666, 0.8326, 0.3323], ["Ta", "3a", 0, 0, 0.7836], ["Nb", "3a", 0, 0, 0.2802], ["Nb", "9b", 0.0021, 0.5017, 0.281], ["Nb", "9b", 0.1666, 0.8334, 0.1135], ["O", "9b", 0.0222, 0.1717, 0.2171], ["O", "9b", 0.022, 0.3508, 0.7168], ["O", "9b", 0.0225, 0.6721, 0.2174], ["O", "9b", 0.0237, 0.8515, 0.7173], ["O", "9b", 0.1494, 0.4777, 0.217], ["O", "9b", 0.1497, 0.6719, 0.7173], ["O", "9b", 0.1616, 0.0185, 0.8834], ["O", "9b", 0.1615, 0.1445, 0.3839]], "relaxed_in": "r²SCAN", "starting_structure": "an ordered model of a disordered alloy, made by putting other elements into a structure from the Materials Project or the Crystallography Open Database and relaxing it with the learned potential PET-OMat"}, "ground_state": {"method": "r²SCAN", "program": "our DFT code", "energy_above_hull_meV_per_atom": 0, "magnetic_order": "none"}, "notes_on_the_results": {"notes": ["Aligned by the mean electrostatic potential, HSE06's valence-band top lies 0.72 eV below r²SCAN's, and its conduction-band bottom 0.37 eV above r²SCAN's, whose gap is 3.95 eV with the supercell's settings. These values leave out spin–orbit coupling, which narrows the ground state's gap by 0.05 eV. Unless it is said below, a deep level stays put while those edges move, so its depth changes by that edge's shift.", "With r²SCAN, VASP also relaxed the states that are stable or nearly so in a larger supercell, of 160 atoms whose images lie 12.7 Å apart, and corrected them likewise. That changed their energies by +0.02 eV at +1, +0.02 eV at 0 with the electron trapped and 0.00 eV at −1. The results include those changes, while the structures, the relaxation that follows a capture and any other state's energy are the first cell's. Counting from the valence-band top, the first cell alone gave (+1/0) at 4.31 eV; (0/−1) unsettled at 4.59 eV.", "At the level (+1/0) the electron is localised on a single Nb (one with 6 O neighbours). Its energy is taken from the orbital that it fills, in the distorted cell with that orbital empty, since r²SCAN would spread it out, and moves with the conduction-band bottom from r²SCAN to HSE06. The level (0/−1) isn't settled, since if the localised electron comes out too deep, it comes out too near the conduction band. The crossing (+1/−1) doesn't depend on that, and lies 4.44 eV above the valence-band top.", "At a charge of +1, it has 1 O at 1.00 Å. At a charge of −1, it has 1 Nb at 1.71 Å and 1 Li at 2.00 Å. At a charge of 0 the defect has the localised electron. 65% of its orbital is on one Nb, with 11% on another Nb nearby. The first Nb's 6 bonds to O, of 1.87 to 2.15 Å, lengthen by between 0.00 and 0.11 Å.", "At a charge of 0 the defect can capture a hole from the valence-band top, which frees 4.31 eV. The atoms then move, by 1.6 amu^½ Å in mass-weighted distance, and give 0.74 eV to phonons, so the emission peaks at 3.56 eV. Of that relaxation, 0.32 eV is the correction for the cell's size, mostly for the ions' polarisation beyond it. The motion and its forces are only those within the cell. By the forces that set off that motion, the phonons' mean energy is 88 meV, and so the Huang–Rhys factor is 8.4. That makes the band 0.60 eV wide at half its height in the cold, and 0.62 eV at 300 K. The two states' parabolas cross 4.3 eV up, which is the classical barrier to capture without light. Any error in HSE06's gap passes into these energies. Stiff modes rule the phonons' mean energy, so the Huang–Rhys factor is a lower bound. The hole is taken from its band's edge, though by this method it first traps itself in this crystal, by 0.76 eV, which would lower the zero-phonon line by as much. In our tests in GaN, this method's emission peaks were 0.15 to 0.9 eV too low.", "By this method an electron also traps itself in the perfect crystal, by 0.40 eV, so no more than the rest of its depth binds it to the defect.", "These numbers aren't settled, and are only for information. Counted from the valence-band top, the runs put the level (0/−1) at 4.57 eV.", "H₂ is taken as no richer than at 1000 K and 1 bar, and all else is at 0 K. Steam and hydrogen's other gaseous compounds are counted only as solids at 0 K, so in a crystal that hydrogen reduces easily the true formation energy is higher. With the Fermi level less than 2.57 eV above the valence-band top its energy is below zero, so it would form until it had pushed the Fermi level back.", "The charge 0 is stable by only 0.13 eV, which is within this method's error, so it may not be stable at all. Only its likeliest places were calculated, so a lower one may have been missed. Only the nearest neighbours are listed, so longer bonds may be left out. In such a compound of Nb and Ta, HSE06's gap may be too wide as well as too narrow, and the levels' depths err with it. The edges' error also passes into the formation energies of charged states, and of those with a shallow or localised carrier."]}, "run_times": {"this_property": ["Our DFT code, HSE06 single point with band energies (40 atoms, 3×3×3 k-mesh, bands at 6 k-points): 4.4 min on 16 vCPUs (AMD EPYC).", "Our DFT code, r²SCAN single point with band energies (40 atoms, 54 k-points, bands at 4 k-points): 17 s on 16 vCPUs (AMD EPYC).", "Our DFT code, r²SCAN DFPT Γ-point phonons, permittivity and Born charges with their ground state (40 atoms, 3×3×3 k-mesh, further k-points of its own for the field's response): 2.0 min on 16 vCPUs (AMD EPYC).", "pydefect, finite-size charge corrections, 52 runs: 2 to 4 s each on 4 vCPUs (AMD EPYC), summing to 2.0 min.", "Its runs, timed or not, include those on the perfect crystal, and any on an element, but not those behind its hull of competing phases."]}}